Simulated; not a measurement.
{"formula": "VCrMn", "space_group": "I4mm", "property": "altermagnetism and spin splitting", "method": {"name": "r²SCAN", "program": "dft", "known_error": "Its classing of a given order agreed with a second analysis for all 137 antiferromagnets in our tests, so it is as sure as the calculated order and structure."}, "notes": ["In the calculated order, spins are opposed in all of the Cr–V pairs at 2.56 Å and in all of the Mn–V pairs at 2.59 Å. The real crystal's pattern can be another.", "The remaining notes are on the crystal's structure and ground state.", "r²SCAN puts the magnetic metals Cr, Fe and Co too low in energy beside many of their compounds, so one that has been made can seem unstable, most of all where that element is among its competing phases.", "r²SCAN can give a metal moments that are too large, or that the real one lacks, and can choose the wrong order.", "r²SCAN's large moments on V or Mn made several metals' volumes over 5% too large in our tests."], "structure": {"cell": {"a": 3, "c": 8.89}, "sites": [["V", "2a", 0, 0, 0], ["Cr", "2a", 0, 0, 0.3381], ["Mn", "2a", 0, 0, 0.6667]], "relaxed_in": "r²SCAN", "starting_structure": "a calculated one from the Alexandria database"}, "values": {"is_altermagnet": false, "largest_spin_moment_within_a_sphere_μB": 3.07}, "ground_state": {"method": "r²SCAN", "program": "dft", "energy_above_hull_meV_per_atom": 33, "magnetic_order": "antiferromagnetic"}, "notes_on_the_results": {"notes": ["It isn't an altermagnet, since a translation takes one spin's atoms to the other's, which makes the two spins' bands the same at every k-point. None of the orders that were searched is one."]}}